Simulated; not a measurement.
{"material": "amorphous In₃₅Zn₂₅Ge₂₁Sn₁₉ oxide", "nominal_atomic_percent": {"Ge": 8.16, "In": 13.59, "O": 61.17, "Sn": 7.38, "Zn": 9.71}, "how_its_cells_were_made": "The learned potential PET-MAD-S 1.6 cooled 6 melts of about 102 atoms (starting temperature 3400 to 3900 K) at 74 to 86 K/ps, with its pressure corrected to DFT's, to 45% of their starting temperature, and then to 300 K in a few ps. VASP, in r²SCAN+rVV10 without spin, then relaxed each glass's atoms and volume at 0 K. Springs kept the hot anions from pairing. So fast a quench leaves more disorder than a real glass has, and the composition may really crystallise or unmix.", "cell": "Number 6 of 6. One cell's values scatter about the glass's.", "atoms_in_the_cell": {"Ge": 9, "In": 14, "O": 63, "Sn": 7, "Zn": 10}, "structure": {"method": "A learned potential's quench, last relaxed in r²SCAN+rVV10 by our DFT code.", "cubic_cell_side_angstrom": 10.868, "positions_angstrom": {"Ge": [[8.62, 9.54, 0.99], [3.54, 8.5, 5.91], [3.73, 8.65, 2.64], [8.04, 6.51, 4.83], [9.71, 4.91, 10.19], [2.56, 1.3, 10.19], [2.07, 6.16, 2.24], [0.54, 10.67, 5.18], [4.56, 5.36, 10.37]], "In": [[3.53, 4.92, 5.64], [5.92, 0.62, 2.85], [5.11, 8.07, 8.56], [10.38, 1.84, 0.14], [1.36, 3.14, 7.5], [6.98, 8.71, 3.41], [6.92, 2.97, 0.16], [7.43, 6.8, 0.02], [4.93, 2.69, 8.08], [3.85, 3.14, 2.17], [8.65, 2.05, 7.94], [7.02, 5.03, 7.85], [9.52, 4.1, 5.59], [6.34, 3.34, 4.95]], "O": [[10.8, 0.88, 1.93], [8.0, 8.0, 1.6], [7.91, 4.68, 4.25], [5.42, 1.7, 6.15], [5.66, 4.26, 9.49], [9.83, 9.12, 7.94], [3.73, 6.55, 9.32], [2.64, 1.55, 1.08], [6.54, 6.74, 3.81], [1.29, 8.07, 9.55], [4.58, 9.23, 10.25], [5.93, 1.11, 0.87], [0.97, 0.2, 6.85], [3.72, 6.86, 2.41], [8.15, 10.48, 2.41], [0.47, 5.06, 9.15], [6.85, 6.9, 8.87], [10.04, 3.15, 3.62], [8.29, 4.99, 0.7], [10.23, 9.37, 0.44], [10.37, 2.72, 6.89], [5.31, 4.39, 6.73], [7.97, 8.3, 5.25], [4.72, 4.38, 4.0], [10.64, 3.93, 0.51], [0.31, 7.0, 7.11], [1.42, 6.32, 0.64], [9.65, 6.54, 4.14], [7.34, 1.91, 3.75], [5.51, 6.32, 0.61], [6.28, 10.3, 4.53], [9.45, 6.71, 9.95], [8.44, 6.01, 6.59], [0.58, 4.92, 5.36], [4.2, 1.34, 9.64], [9.64, 0.91, 9.36], [1.81, 10.62, 9.75], [7.55, 9.84, 10.46], [9.8, 0.33, 4.73], [6.04, 9.98, 8.28], [5.29, 9.34, 2.25], [1.11, 7.22, 3.18], [8.58, 4.02, 9.15], [5.77, 3.79, 1.67], [2.17, 4.44, 2.61], [2.49, 9.39, 1.63], [5.11, 7.96, 6.48], [0.21, 8.97, 5.29], [3.07, 1.96, 7.39], [2.63, 4.8, 7.58], [2.68, 6.85, 5.54], [3.98, 10.38, 6.24], [3.41, 4.25, 0.2], [8.03, 0.14, 6.97], [6.72, 1.76, 9.16], [7.72, 3.35, 6.62], [3.26, 9.06, 4.25], [1.36, 2.48, 9.67], [1.79, 0.55, 4.23], [2.43, 3.08, 5.19], [2.59, 8.51, 7.49], [4.2, 1.55, 3.55], [8.6, 2.31, 1.28]], "Sn": [[1.82, 6.47, 8.31], [3.39, 1.31, 5.44], [0.56, 6.93, 5.06], [0.94, 9.58, 8.17], [9.16, 1.35, 3.06], [6.07, 10.64, 6.42], [5.74, 0.03, 10.09]], "Zn": [[5.58, 5.56, 2.59], [9.42, 7.16, 7.94], [1.73, 0.23, 2.24], [2.72, 9.02, 10.61], [0.08, 7.64, 0.23], [8.82, 4.24, 2.41], [1.55, 4.37, 10.71], [9.09, 9.63, 5.97], [1.03, 3.59, 3.96], [8.54, 10.23, 8.83]]}}, "density": {"method": "The volume that VASP's r²SCAN+rVV10 gave after the learned potential's quench.", "known_error": "It was 4% from the measured density (root mean square) in 45 oxide glasses and dense films.", "g_per_cm3": 6.15}, "thermal_conductivity": {"method": "Calculated by the harmonic theory of Allen and Feldman, in r²SCAN+rVV10 without spin, by our plane-wave PAW DFT code. That relaxed the cell's atoms again at its volume, to 0.003 eV/Å, and found its force constants by perturbation theory, at 500 eV and Γ. They were interpolated to 4×4×4 wavevectors, with the long-ranged forces of the Born charges. A mode's diffusivity sums its couplings to the others by the heat flux, and we gave that sum's delta function a Gaussian's standard deviation of 1 meV, which is four spacings of the lower half of the modes. The modes have Bose–Einstein statistics, and the structure is frozen at every temperature. Anharmonicity, the long free paths of sound waves, any electrons' heat and a film's interfaces are left out.", "known_error": "It usually reads low, and it failed its check on films. For about 55 bulk oxide glasses at room temperature, it gave a median 0.8 of the measured value, and 0.65 to 1.1 for eight in ten. About a quarter of those were measured as diffusivities, which we multiplied by our own heat capacities. For 19 oxide and nitride films the median was 0.8 too, but that range was 0.5 to 1.6, and it predicted the changes between one laboratory's films no better than assuming none. In–Zn and In–Ga–Zn oxides read 0.45 to 0.75, and no oxide of Hf or Zr could be checked. Other temperatures are nearly unchecked, and the cold values can be much lower still, as Si₃N₄'s was at 100 K.", "at_300_k_w_per_m_k": 0.778, "along_x_y_and_z_at_300_k_w_per_m_k": [0.769, 0.778, 0.788], "by_temperature_w_per_m_k": {"100 K": 0.445, "150 K": 0.581, "200 K": 0.673, "250 K": 0.735, "300 K": 0.778, "400 K": 0.831, "500 K": 0.86, "600 K": 0.877}}, "dielectric_response": {"method": "Perturbation theory in r²SCAN+rVV10 by our DFT code, on a shifted 2×2×2 mesh, with the ions' part from the harmonic modes at Γ. One soft mode can dominate that part in a cell.", "known_error": "These weren't themselves checked against measurements. In 356 oxide cells both constants were a median 2% above those of a method in VASP, whose static constant erred by about 25% against measured oxides. That one was 1.6 to 1.8 times too high for five of nine films with much La or Zr, and only 0.4 to 0.6 of the four highest measured constants, those of Nb₂O₅, SrTa₂O₆, LaLuO₃ and a bismuth borate.", "electronic_dielectric_constant": 4.1, "static_dielectric_constant": 14.5, "mean_born_charges_e": {"Ge": 3.44, "In": 3.28, "O": -2.03, "Sn": 4.13, "Zn": 2.23}}, "run_times": ["r²SCAN+rVV10 relaxation, perturbation theory with a field and Allen–Feldman sums in our DFT code (103 atoms): 701 s on 16 vCPUs (AMD EPYC)."]}